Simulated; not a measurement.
{"formula": "Ti2RhSn", "space_group": "P4/mmm", "property": "electric field gradients and quadrupole couplings", "method": {"name": "r²SCAN", "program": "dft", "known_error": "In our tests on 74 crystals, none a known magnet or with a U, 83 quadrupole couplings lay typically 10% from the measured ones, but small ones can be far off, and in four salts with nearly degenerate d orbitals Fe's Mössbauer splittings were mostly 1.6 to 3 times too large."}, "notes": ["The gradients are for atoms at rest. Vzz is the tensor's principal value of largest size. A coupling is the size of eQVzz/h, for the isotope's tabulated quadrupole moment Q (Stone, IAEA, INDC(NDS)-0833, 2021).", "Spin–orbit coupling is left out, which can move the gradients at and beside Sn. In our tests it moved some heavy elements' by next to nothing, and Bi's in Bi₂Se₃ by over half.", "The gradients are those of the magnetic state, whose order, uneven filling of the orbitals or slight distortion can give a site a gradient or an asymmetry that the structure's symmetry forbids. Where it makes a site's atoms differ, the largest is given. An NQR line leaves out the hyperfine field of that order, which would split it.", "The remaining notes are on the crystal's structure and ground state.", "r²SCAN can give a metal moments that are too large, or that the real one lacks, and can choose the wrong order."], "caution": "Some of these results are doubtful; see the notes after them.", "structure": {"cell": {"a": 4.004, "c": 4.175}, "sites": [["Ti", "2e", 0, 0.5, 0.5], ["Rh", "1a", 0, 0, 0], ["Sn", "1c", 0.5, 0.5, 0]], "relaxed_in": "r²SCAN", "starting_structure": "a calculated one from the Alexandria database"}, "values": {"sites": {"Ti": {"Vzz_1e21_V_per_m2": -2.19, "asymmetry": 0.04, "Vzz_axis": "at right angles to c", "isotope": "49Ti", "quadrupole_coupling_size_MHz": 13.1, "highest_NQR_line_MHz": 2.8}, "Rh": {"Vzz_1e21_V_per_m2": -6.19, "asymmetry": 0.0}, "Sn": {"Vzz_1e21_V_per_m2": -8.07, "asymmetry": 0.0}}}, "ground_state": {"method": "r²SCAN", "program": "dft", "energy_above_hull_meV_per_atom": 81, "magnetic_order": "antiferromagnetic"}, "notes_on_the_results": {"notes": ["Among the atoms of Ti, Vzz lies along 2 different directions.", "At Rh and Sn, a coarser mesh of k-points may change the gradient by up to a quarter, or by 0.04 × 10²¹ V/m² where it is small."]}, "run_times": {"this_property": ["r²SCAN single point with electric field gradients, 2 runs (8 atoms, spin-polarised): 18 s (1,440 k-points) and 26 s (2,800 k-points) on 16 vCPUs."]}}